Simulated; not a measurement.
{"formula": "P2O5", "space_group": "Fdd2", "property": "point defect", "of": {"defect": "F on O's site", "site": ["O", "16b", 0.0842, 0.3062, 0.0188]}, "method": {"name": "r²SCAN supercell at one k-point, searched from several starting structures in PBEsol, corrected for its size, and set against HSE06's band edges", "program": "VASP 6.6.1, with our DFT code for the band edges and the permittivity, and pydefect 0.10.1 for the correction", "known_error": "Twenty donors' levels were 0.15 eV from measured ones on average, but the seven deeper than 0.1 eV were 0.4 off and the worst 1.4; formation energies were 0.5 eV off for Schottky and Frenkel pairs, nearly all in halides, and a like calculation of neutral oxygen vacancies was 0.8 eV off."}, "notes": ["The remaining notes are on the crystal's structure and ground state.", "A real form can lie above another if it is made at high pressure or temperature. DFT can also misrank two forms, as r²SCAN puts rutile above anatase, and hcp Co above bcc.", "The gap in r²SCAN is typically 20 to 30% too narrow, by our tests."], "caution": "Some of these results are doubtful; see the notes after them.", "values": {"host_band_gap_eV": 7.62, "stable_charges": [1, -1], "transition_levels": [{"charges": "+1/-1", "above_valence_band_eV": 4.49, "below_conduction_band_eV": 3.13}], "formation_energy_with_fermi_level_at_valence_band_top_eV": {"+1": -2.95, "0": 1.81, "-1": 6.03}, "formation_energy_with_fermi_level_in_mid_gap_eV": 0.86, "growth_for_these_energies": {"favours_the_defect": "most", "chemical_potentials_from_elements_at_0_K_eV": {"F": -3.43, "O": -2.96}, "in_equilibrium_with": ["elemental P", "solid P₂O₃F₄ from the Materials Project"]}, "capture_of_a_carrier": {"charge_before": -1, "captures": "hole", "zero_phonon_line_eV": 4.22, "relaxation_energy_eV": 2.07, "mean_phonon_energy_meV": 70, "huang_rhys_factor": 29.7, "classical_barrier_to_nonradiative_capture_eV": 0.56, "emission_peak_if_radiative_eV": 2.15, "emission_width_at_300_K_eV": 0.96}}, "structure": {"cell": {"a": 8.137, "b": 16.367, "c": 5.32}, "sites": [["P", "16b", 0.0802, 0.0753, 0], ["O", "8a", 0, 0, 0.1431], ["O", "16b", 0.0709, 0.3637, 0.4746], ["O", "16b", 0.0842, 0.3062, 0.0188]], "relaxed_in": "r²SCAN", "starting_structure": "a measured one from the Crystallography Open Database"}, "ground_state": {"method": "r²SCAN", "program": "our DFT code", "energy_above_hull_meV_per_atom": 7, "magnetic_order": "none"}, "notes_on_the_results": {"notes": ["Charges from +1 to −1 were calculated, in a supercell of 84 atoms whose images lie 10.6 Å apart. There, at one mean-value k-point, away from Γ, VASP relaxed 13 defect structures with PBEsol, and then, with r²SCAN, the best at each charge that the defect held. A relaxation stops, often at its first step in the second functional, once it is predicted to gain under 4 meV more in the first or 8 meV in the second, and that gain is counted. One that runs out of steps may have up to 50 meV left. The size correction (after Kumagai and Oba) uses a static permittivity of 3.5 to 5.6 by axis. Of three sites it is on the one that is lowest at a charge of +1, by 0.26 and 1.95 eV in PBEsol. Its other charges were started only there, and on another site its levels may differ.", "Aligned by the mean electrostatic potential, HSE06's valence-band top lies 0.85 eV below r²SCAN's, and its conduction-band bottom 0.42 eV above r²SCAN's, whose gap is 6.34 eV with the supercell's settings. Unless it is said below, a deep level stays put while those edges move, so its depth changes by that edge's shift.", "The level (+1/−1) takes more than one electron at once (negative U), and there the charge 0 lies 0.28 eV higher.", "At a charge of +1, it has 1 P at 1.52 Å, where O had 1 P at 1.45 Å, and lies 0.3 Å off the site. At a charge of −1, it has 1 P at 1.69 Å, where O had 1 P at 1.45 Å, and lies 1.4 Å off the site.", "At a charge of −1 the defect can capture a hole from the valence-band top, which frees 4.22 eV. The atoms then move, by 3.8 amu^½ Å in mass-weighted distance, and give 2.07 eV to phonons, so the emission peaks at 2.15 eV. Of that relaxation, 0.36 eV is the correction for the cell's size, mostly for the ions' polarisation beyond it. The motion and its forces are only those within the cell. By the forces that set off that motion, the phonons' mean energy is 70 meV, and so the Huang–Rhys factor is 30. That makes the band 0.89 eV wide at half its height in the cold, and 0.96 eV at 300 K. The two states' parabolas cross 0.56 eV up, which is the classical barrier to capture without light. Any error in HSE06's gap passes into these energies. This capture is at the level (0/−1), 4.22 eV above the valence-band top and 3.40 eV below the conduction-band bottom. That isn't among the levels above, since the state at a charge of 0 misses being stable by 0.28 eV where it comes nearest. In that state, with one unpaired electron and 91% of the atoms' spin on one P, one O and one F, it has 1 P at 1.64 Å, where O had 1 P at 1.45 Å, and lies 0.8 Å off the site. Stiff modes rule the phonons' mean energy, so the Huang–Rhys factor is a lower bound. The hole is taken from its band's edge, though by this method it first traps itself in this crystal, by 1.31 eV, which would lower the zero-phonon line by as much. In our tests in GaN, this method's emission peaks were 0.15 to 0.9 eV too low.", "F₂ and O₂ are taken as no richer than at 1000 K and 1 bar, and all else is at 0 K. With the Fermi level less than 2.95 eV above the valence-band top, or less than 1.59 eV below the conduction-band bottom, its energy is below zero, so it would form until it had pushed the Fermi level back.", "Only the nearest neighbours are listed, so longer bonds may be left out. HSE06 often makes so wide a gap too narrow, by a few tenths of an eV or, in the widest, by over 2 eV, so levels may lie further from one edge or both than is given, and one just inside the true gap may be missed. The edges' error also passes into the formation energies of charged states, and of those with a shallow or localised carrier.", "The remaining notes are on the crystal's structure and ground state.", "The crystal lies 7 meV per atom above another structure of this formula, a measured one (COD 2003536) in space group Pnma, whose strongest bonds, judged by their lengths, form layers."]}, "run_times": {"this_property": ["Our DFT code, r²SCAN single point (14 atoms, 48 k-points): 12 s on 4 vCPUs (AMD EPYC).", "Our DFT code, HSE06 single point with band energies (14 atoms, 32 k-points, bands at 1 k-point): 31 s on 16 vCPUs (AMD EPYC).", "Our DFT code, r²SCAN single point with band energies (14 atoms, 96 k-points, bands at 4 k-points): 17 s on 4 vCPUs (AMD EPYC).", "Our DFT code, r²SCAN DFPT Γ-point phonons, permittivity and Born charges with their ground state (14 atoms, 48 k-points, further k-points of its own for the field's response): 18 s on 16 vCPUs (AMD EPYC).", "pydefect, finite-size charge corrections, 13 runs: 2 to 3 s each on 4 vCPUs, summing to 28 s.", "Its runs, timed or not, include those on the perfect crystal, and any on an element, but not those behind its hull of competing phases."]}}